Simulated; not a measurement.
{"formula": "Ba4PuRu3O12", "space_group": "R-3m", "property": "magnetic ground state among collinear orders", "method": {"name": "r²SCAN", "program": "dft", "known_error": "On compounds of Ce, Yb and the actinides in our tests, it told rightly whether a magnet has a net moment or is an antiferromagnet in 29 of 41, and gave moments to 30 of 43 that have no magnetic order."}, "notes": ["The moments are spins alone, and a site's is that within a sphere whose radius is about 0.4 of its atom's shortest bond. That holds only a third to three quarters of a 4d or 5d ion's spin.", "A label such as Ru1 counts that element's sites, in the structure's order.", "The values with spin–orbit coupling rest on a further run, with no atom moved and the spins started along c. All the others leave it out. A small change in an actinide's spin doesn't show that the coupling matters little.", "The polarisation is averaged over about 0.1 eV.", "A partly filled 5f shell has several states in r²SCAN, and a calculation can end in one that is up to 0.1 eV per atom above the lowest, with another gap and another ranking of the magnetic orders.", "The moments on plutonium are the spins alone, without the orbital moment, which opposes the spin and is usually as large or larger. The real moments on plutonium, and their order, may be quite different, or they may vanish.", "Without a U, r²SCAN can turn an insulating oxide or halide with moments into a metal.", "The magnetic orders were compared without spin–orbit coupling, which is strong on Ru, and can change which is lowest.", "r²SCAN can give a metal moments that are too large, or that the real one lacks, and can choose the wrong order."], "caution": "Some of these results are doubtful; see the notes after them.", "values": {"magnetic_order": "ferrimagnetic", "kind_of_order_is_decided_in_this_method": true, "net_moment_μB_per_formula_unit": 0.0, "site_moments_μB": {"Pu": 3.33, "Ru1": -0.22, "Ru2": -0.87, "O1": -0.09, "O2": -0.1}, "spin_polarisation_at_fermi_level_percent": 100, "whole_band_gap_of_the_insulating_spin_eV": 0.91, "with_spin_orbit": {"sizes_of_spin_moments_μB": {"Pu": 3.11, "Ru": {"from": 0.22, "to": 0.86}}, "net_spin_moment_μB_per_formula_unit": 0.16}, "without_it_on_the_same_k_points": {"sizes_of_spin_moments_μB": {"Pu": 3.33, "Ru": {"from": 0.22, "to": 0.87}}, "net_spin_moment_μB_per_formula_unit": 0.0}, "list_of_orders": [{"order": "the ground state's order (spins opposed in all of the Pu–Ru2 pairs at 4.13 Å)", "energy_meV_per_magnetic_atom": 0}, {"order": "spins opposed in 2/3 of the Pu–Ru2 pairs at 4.13 Å", "energy_meV_per_magnetic_atom": 34}, {"order": "spins opposed in 1/3 of the Pu–Ru2 pairs at 4.13 Å", "energy_meV_per_magnetic_atom": 60}]}, "structure": {"cell": {"a": 5.868, "c": 29.249}, "sites": [["Ba", "6c", 0, 0, 0.1314], ["Ba", "6c", 0, 0, 0.2825], ["Pu", "3a", 0, 0, 0], ["Ru", "3b", 0, 0, 0.5], ["Ru", "6c", 0, 0, 0.4142], ["O", "18h", 0.1558, 0.8442, 0.457], ["O", "18h", 0.1594, 0.8406, 0.6238]], "relaxed_in": "r²SCAN", "starting_structure": "a guess, made by putting other elements into another crystal's structure, and relaxing or resizing it with learned potentials"}, "ground_state": {"method": "r²SCAN", "program": "dft", "energy_above_hull_meV_per_atom": 0}, "notes_on_the_results": {"notes": ["By their coarse meshes of k-points, the list's energies can be several meV off.", "Spins are opposed in all of the Pu–Ru2 pairs at 4.13 Å and in none of the Ru2–Ru2 pairs at 5.02 Å. The pairs that O bridges at over 140° are Pu–O–Ru at 4.13 Å (179°), all opposed.", "This is the lowest state found from ten collinear starts. The list's distances and energies, per magnetic atom, are from rougher runs with fewer k-points, on the structure relaxed from parallel spins. Some spins of a parallel start turned over by themselves, so there is no relaxed parallel state to compare with. The list leaves out further states, from +106 up. The atoms that count as magnetic here are all of the Pu and 2/3 of the Ru.", "It is a half-metal, with its gap in the spin of the negative moments. r²SCAN puts the filled 5f levels of plutonium too high and the empty ones too low, which can close a gap, and then makes its magnetic order and spin polarisation unreliable."]}}